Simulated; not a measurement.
{"formula": "Gd2Ti2O7", "space_group": "Fd-3m", "property": "shifts of the vibrations at Γ with pressure", "method": {"name": "harmonic modes at Γ, from force constants by displacements in r²SCAN, in cells with 2% less and more volume, with the shape and atoms relaxed, in the same magnetic order", "program": "The DFT code, with our own scripts for the modes and their slopes", "known_error": "We haven't tested a magnet's slopes against measurement, but in 14 insulators without moments, half of 62 measured slopes, all under 10 cm⁻¹ per GPa, were met within 0.4."}, "notes": ["A Grüneisen parameter is −d ln ν/d ln V, and a slope is that times the frequency over the bulk modulus, both at zero pressure and 0 K.", "Under 50 cm⁻¹ neither a Grüneisen parameter nor a slope counts as a value, since a small error in the forces can change them much.", "In our tests, two codes' Grüneisen parameters differed by up to 0.15 for lines above 170 cm⁻¹, and mostly by up to 0.4 for those from 90 to 150, and none under 90 was compared. For a line near 90 cm⁻¹ that pressure softens fast, they were −5.9 and −4.4.", "Polar modes are taken at their transverse frequencies.", "The magnetic order lowers the symmetry, and so splits some lines. Their means are given.", "The remaining notes are on the crystal's structure and ground state.", "In a wide-gap oxide of Ti, V, Nb, Ta, Mo or W, the gap in r²SCAN is typically 0 to 15% below the measured edge of absorption, by our tests.", "r²SCAN can choose the wrong magnetic order, or give one to a crystal that really has none."], "caution": "Some of these results are doubtful; see the notes after them.", "values": {"highest_mode_slope_cm-1_per_GPa": 4.9, "highest_mode_gruneisen_parameter": 1.29, "least_gruneisen_parameter_of_modes_from_50_cm-1": -0.02, "modes": [{"frequency_cm-1": 8, "symmetry": "T2u", "allowed_in": "neither Raman nor infrared", "gruneisen_parameter": null, "slope_cm-1_per_GPa": null, "kinetic_energy_and_motion": "Gd 60%, Ti 40%"}, {"frequency_cm-1": 40, "symmetry": "T2u", "allowed_in": "neither Raman nor infrared", "gruneisen_parameter": null, "slope_cm-1_per_GPa": null, "kinetic_energy_and_motion": "Ti 60%, Gd 40%"}, {"frequency_cm-1": 49, "symmetry": "T1u", "allowed_in": "infrared", "gruneisen_parameter": null, "slope_cm-1_per_GPa": null, "kinetic_energy_and_motion": "Ti 84%; stretches Ti–O"}, {"frequency_cm-1": 73, "symmetry": "Eu", "allowed_in": "neither Raman nor infrared", "gruneisen_parameter": 7.6, "slope_cm-1_per_GPa": 2.8, "kinetic_energy_and_motion": "Gd 96%"}, {"frequency_cm-1": 106, "symmetry": "T1u", "allowed_in": "infrared", "gruneisen_parameter": 7.6, "slope_cm-1_per_GPa": 4.0, "kinetic_energy_and_motion": "Gd 69%, O 30%"}, {"frequency_cm-1": 162, "symmetry": "T1u", "allowed_in": "infrared", "gruneisen_parameter": 3.6, "slope_cm-1_per_GPa": 2.9, "kinetic_energy_and_motion": "O 56%, Gd 40%"}, {"frequency_cm-1": 186, "symmetry": "Eu", "allowed_in": "neither Raman nor infrared", "gruneisen_parameter": 1.24, "slope_cm-1_per_GPa": 1.1, "kinetic_energy_and_motion": "O 81%, Ti 18%"}, {"frequency_cm-1": 248, "symmetry": "T1u", "allowed_in": "infrared", "gruneisen_parameter": 1.39, "slope_cm-1_per_GPa": 1.7, "kinetic_energy_and_motion": "O 94%"}, {"frequency_cm-1": 254, "symmetry": "A2u", "allowed_in": "neither Raman nor infrared", "gruneisen_parameter": 2.04, "slope_cm-1_per_GPa": 2.6, "kinetic_energy_and_motion": "Gd 79%, O 17%"}, {"frequency_cm-1": 268, "symmetry": "T1g", "allowed_in": "neither Raman nor infrared", "gruneisen_parameter": 1.43, "slope_cm-1_per_GPa": 1.9, "kinetic_energy_and_motion": "O 100%"}, {"frequency_cm-1": 285, "symmetry": "T2u", "allowed_in": "neither Raman nor infrared", "gruneisen_parameter": 1.79, "slope_cm-1_per_GPa": 2.5, "kinetic_energy_and_motion": "O 100%"}, {"frequency_cm-1": 308, "symmetry": "T2g", "allowed_in": "Raman", "gruneisen_parameter": 1.75, "slope_cm-1_per_GPa": 2.7, "kinetic_energy_and_motion": "O 100%"}, {"frequency_cm-1": 322, "symmetry": "Eg", "allowed_in": "Raman", "gruneisen_parameter": 1.83, "slope_cm-1_per_GPa": 2.9, "kinetic_energy_and_motion": "O 100%"}, {"frequency_cm-1": 348, "symmetry": "A2u", "allowed_in": "neither Raman nor infrared", "gruneisen_parameter": 2.05, "slope_cm-1_per_GPa": 3.5, "kinetic_energy_and_motion": "O 53%, Ti 27%, Gd 20%"}, {"frequency_cm-1": 355, "symmetry": "T1u", "allowed_in": "infrared", "gruneisen_parameter": 2.17, "slope_cm-1_per_GPa": 3.8, "kinetic_energy_and_motion": "Ti 62%, O 37%; stretches Ti–O"}, {"frequency_cm-1": 418, "symmetry": "A2u", "allowed_in": "neither Raman nor infrared", "gruneisen_parameter": -0.02, "slope_cm-1_per_GPa": 0.0, "kinetic_energy_and_motion": "Ti 69%, O 30%"}, {"frequency_cm-1": 424, "symmetry": "T1u", "allowed_in": "infrared", "gruneisen_parameter": 1.76, "slope_cm-1_per_GPa": 3.7, "kinetic_energy_and_motion": "O 90%"}, {"frequency_cm-1": 441, "symmetry": "T2g", "allowed_in": "Raman", "gruneisen_parameter": 1.22, "slope_cm-1_per_GPa": 2.7, "kinetic_energy_and_motion": "O 100%"}, {"frequency_cm-1": 461, "symmetry": "Eu", "allowed_in": "neither Raman nor infrared", "gruneisen_parameter": 1.32, "slope_cm-1_per_GPa": 3.0, "kinetic_energy_and_motion": "Ti 78%, O 18%; stretches Ti–O"}, {"frequency_cm-1": 506, "symmetry": "A1g", "allowed_in": "Raman", "gruneisen_parameter": 1.05, "slope_cm-1_per_GPa": 2.6, "kinetic_energy_and_motion": "O 100%"}, {"frequency_cm-1": 522, "symmetry": "T1u", "allowed_in": "infrared", "gruneisen_parameter": 1.13, "slope_cm-1_per_GPa": 2.9, "kinetic_energy_and_motion": "O 69%, Ti 29%; stretches Ti–O"}, {"frequency_cm-1": 528, "symmetry": "T1g", "allowed_in": "neither Raman nor infrared", "gruneisen_parameter": 2.09, "slope_cm-1_per_GPa": 5.5, "kinetic_energy_and_motion": "O 100%; stretches Ti–O"}, {"frequency_cm-1": 561, "symmetry": "T2u", "allowed_in": "neither Raman nor infrared", "gruneisen_parameter": 1.8, "slope_cm-1_per_GPa": 5.0, "kinetic_energy_and_motion": "O 100%; stretches Ti–O"}, {"frequency_cm-1": 572, "symmetry": "T2g", "allowed_in": "Raman", "gruneisen_parameter": 1.19, "slope_cm-1_per_GPa": 3.4, "kinetic_energy_and_motion": "O 100%"}, {"frequency_cm-1": 768, "symmetry": "T2g", "allowed_in": "Raman", "gruneisen_parameter": 1.29, "slope_cm-1_per_GPa": 4.9, "kinetic_energy_and_motion": "O 100%; stretches Ti–O"}], "bulk_modulus_GPa": 202}, "measured": ["Measured: bulk modulus 176 GPa (high-pressure X-ray diffraction)."], "structure": {"origin_choice": 2, "cell": {"a": 10.178}, "sites": [["Gd", "16c", 0, 0, 0], ["Ti", "16d", 0.5, 0.5, 0.5], ["O", "8a", 0.125, 0.125, 0.125], ["O", "48f", 0.4225, 0.125, 0.125]], "relaxed_in": "r²SCAN", "starting_structure": "a calculated one from the Materials Project"}, "ground_state": {"method": "r²SCAN", "program": "dft", "energy_above_hull_meV_per_atom": 0, "magnetic_order": "antiferromagnetic"}, "notes_on_the_results": {"notes": ["The lines at 8, 40 and 49 cm⁻¹ would turn imaginary within the range of volume, so their slopes hold only close to the relaxed crystal.", "The lowest frequency is too near zero to tell whether the crystal would distort, since for such a vibration a real one under 20 cm⁻¹ can't be told from an imaginary one.", "In its harmonic spectrum, by frozen waves, a mode at Γ or on the zone's boundary is too soft, beside the calculation's noise, to be sure of its frequency or that it's real.", "The remaining notes are on the crystal's structure and ground state.", "Learned potentials relaxed some other structures of this formula and put them higher, and DFT didn't calculate them, so one may still be lower."]}, "run_times": {"this_property": ["r²SCAN relaxation in a fixed cell, 5 runs (22 atoms, 6×6×6 k-mesh, spin-polarised): from 24 s (1 step) to 46 s (3 steps) on 16 vCPUs (AMD EPYC), summing to 2.9 min.", "r²SCAN finite-difference Γ-point phonons with their ground state, 3 runs (22 atoms, 75 k-points, spin-polarised): 7.1 to 11 min each on 16 vCPUs (AMD EPYC), summing to 28 min.", "Together these used 8.2 vCPU-hours."]}}